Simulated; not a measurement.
{"formula": "Li3MoCl6", "space_group": "P-31c", "property": "effective masses", "method": {"name": "r²SCAN+U without spin–orbit coupling or phonons, as the bare bands' conductivity masses, averaged over each edge's carriers at 300 K", "program": "The DFT code and BoltzTraP2 26.3.1"}, "notes": ["A carrier's mass is the harmonic mean over directions.", "The distance to the next band is the least at one k-point, among the states within 0.1 eV of the edge.", "A density-of-states mass is that of one band with both spins which would hold as many carriers.", "The moments are held in their order, which a real crystal may have lost at 300 K. Another order, even of nearly the same energy, can halve or double a heavy mass.", "These masses can depend strongly on the U, and with the same U two codes differed by a quarter in one of our tests. Real carriers in such a crystal may hop as small polarons, which are left out.", "Coordinates of k are in the reciprocal axes of the conventional cell.", "The remaining notes are on the crystal's structure and ground state.", "The gap in r²SCAN+U may be too narrow, but a U on Mo or W can also open a gap in a crystal that is really a metal.", "r²SCAN+U can choose the wrong magnetic order, or give one to a crystal that really has none."], "caution": "Some of these results are doubtful; see the notes after them.", "values": {"electron_mass_mₑ": 5.7, "electron_masses_by_direction_mₑ": {"in the ab plane": 9.4, "along c": 3.2}, "electron_density_of_states_mass_mₑ": 7.4, "effective_density_of_conduction_states_at_300_K_per_cm3": 5e+20, "conduction_bottom_at": "near k = (0.67, −0.33, 0.41)", "distance_to_the_next_conduction_band_of_its_spin_eV": 0.0, "distance_to_the_conduction_bottom_of_the_other_spin_eV": 0.34, "hole_mass_mₑ": 3.8, "hole_masses_by_direction_mₑ": {"in the ab plane": 4.2, "along c": 3.1}, "hole_density_of_states_mass_mₑ": 8.4, "effective_density_of_valence_states_at_300_K_per_cm3": 6.1e+20, "valence_top_at": "near k = (0.43, −0.19, 0.33)", "distance_to_the_next_valence_band_of_its_spin_eV": 0.0, "distance_to_the_valence_top_of_the_other_spin_eV": 0.95}, "structure": {"cell": {"a": 6.344, "c": 11.769}, "sites": [["Li", "2a", 0, 0, 0.25], ["Li", "4f", "1/3", "2/3", 0.5363], ["Mo", "2c", "1/3", "2/3", 0.25], ["Cl", "12i", 0.0259, 0.3465, 0.1257]], "relaxed_in": "r²SCAN+U (U = 2.7 eV on Mo)", "starting_structure": "a guess, made by putting other elements into another crystal's structure, and relaxing or resizing it with learned potentials"}, "ground_state": {"method": "r²SCAN+U", "program": "dft", "energy_above_hull_meV_per_atom": 10, "magnetic_order": "ferromagnetic", "kind_of_order_is_decided_in_this_method": false}, "notes_on_the_results": {"notes": ["The conduction band comes within 0.02 eV of its bottom at a point near k = (0.43, −0.19, 0.33) too.", "HSE06 puts the conduction bottom at M, so the electrons' masses may differ from these.", "The remaining notes are on the crystal's structure and ground state.", "The magnetic order is undecided, since the lowest states are too close to rank with confidence."], "on_the_method": {"known_error": "We have no test on magnets or on bands as narrow as its electrons' and holes', whose masses depend strongly on the functional and the U, and whose real carriers often hop as small polarons."}}, "run_times": {"this_property": ["r²SCAN+U single point with band energies, 6 runs (20 atoms, 144 k-points, spin-polarised): from 12 s (bands at 2 k-points) to 2.2 min (bands at 320 k-points) on 16 vCPUs (Intel Xeon), summing to 6.4 min.", "BoltzTraP2, band interpolation and Boltzmann transport (20 atoms, 16 bands, 427 irreducible k-points): 7 s on 4 vCPUs (AMD EPYC).", "Together these used 1.7 vCPU-hours."]}}